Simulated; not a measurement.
{"title": "A matched pair for the selective deposition of Ni: NiCp₂, with SiMe₃(NMe₂) as the inhibitor, on TiN(100) and on SiO₂", "precursor": "NiCp₂ [bis(cyclopentadienyl)nickel]", "inhibitor": "SiMe₃(NMe₂) [(dimethylamino)trimethylsilane]", "co-reactant": "H₂ [hydrogen]", "series": ["Selective deposition: NiCp₂ [bis(cyclopentadienyl)nickel], after SiMe₃(NMe₂) [(dimethylamino)trimethylsilane], on two surfaces. The first is each member in turn, and the second is amorphous SiO₂ with 4.1 OH per nm²", "Selective deposition: each precursor, after SiMe₃(NMe₂) [(dimethylamino)trimethylsilane], on two surfaces. The first is bare TiN(100), and the second is amorphous SiO₂ with 4.1 OH per nm²"], "method": "Plane-wave PAW DFT, on periodic slabs. Learned potentials quenched any glass and proposed the poses and paths, and r²SCAN+rVV10 refined the lowest, so it gives the structures, bond lengths and charges. The other functionals' energies are single points on those structures, with hybrids only where the slab has a gap. A lower pose or path may exist, and only a few sorts of first reaction were searched. On a layer those were up to three sorts at what is left of the surface, and one attack on the inhibitor.", "known_errors": "Such calculations failed our test of whether they predict a measured selectivity. A kinetic rule, which we fixed beforehand, turned their energies into a call of growth on one surface, on the other, or with no selectivity. It was right for 22 of 50 published cases (44%), where always saying “no selectivity” is right for 25. Of the 25 selective cases it got 6 and had 3 backwards, and it called 9 of the other 25 selective. Where all the functionals agreed it was right for 19 of 38. On 24 further cases it got 11, as does that same guess. This tests the slabs, the energies and that rule together, and says nothing of any one energy's accuracy. The simpler comparisons of rates that are given here weren't tested themselves, and neither they nor the methods' agreement should be read as a forecast of whether or where a film grows. Each surface is one small, ideal patch, which is taken to stay as it is. A rate is that of the most reactive site that was found, however scarce, so a face with few such sites can seem as reactive as one with many. Steps, grain boundaries, dirt, later reactions, the precursor's decomposition in the gas and the growth of nuclei are left out, so a ratio of first steps' rates isn't a film's selectivity. This method's transition states missed our check against measurements: r²SCAN+rVV10 put 18 of 19, mostly of small molecules on silicon and metals, lower against the gas than experiments do, and was off by 0.38 eV on average (76% of their mean size, or 3.7 decades in a rate at 250 °C), and rev-vdW-DF2 by 0.30 eV (59%). A second check judged r²SCAN+rVV10's mean errors by pass marks that we fixed beforehand. Its measurements are mostly of small molecules, and its desorptions mostly of weakly bound ones, near 200 K. The 55 free-energy barriers to desorption from metals were 22% off, mostly too high, which passes, but is no better than guessing one value for all (rev-vdW-DF2 was 30% off, mostly too low, and misses). Without Au and Ag r²SCAN+rVV10's error is 32%, which would miss. The 31 on bare oxides and graphite were 18% off, which passes (rev-vdW-DF2 was 29% off, and misses). The 20 prefactors of desorption were 1.5 decades off, mostly too high, which only just passes, but is no better than guessing one value for all. The 16 free-energy barriers to a first reaction on metals were 26% off, mostly too low, which misses (rev-vdW-DF2 was 26% off, mostly too low, and misses). The 14 free-energy barriers to a layer's decomposition on metals were 51% off, mostly too high, which misses, and is no better than guessing one value for all (rev-vdW-DF2 was 50% off, and misses). The worst was four times too high, in a perfect layer that left its fragments no free site, and 3 more layers gave no value. The 10 chances that a precursor reacts at a collision were 4.2 decades off, too high in 8, which misses, and is no better than guessing one value for all (rev-vdW-DF2 was 4.0 decades off, too high in 8, and misses). About half of those references are our estimates from the dose that saturates a face, whereas the calculation is for its best site. The 12 chances that H₂ or CH₄ reacts at a collision with a metal were 1.6 decades off, too high in 12, which passes (rev-vdW-DF2 was 1.0 decades off, too high in 10, and passes). The 43 full layers' densities were 27% off, which misses. On metals the outcome was right for 42 of 43 molecules that react on heating, and 18 of 27 that leave whole, which misses. Another 5 of its slowest cases hadn't ended. No rate was checked for a precursor of Mo, Ru or Hf, on a native oxide, or for any precursor on a layer. The SiO₂ slab isn't in its lowest form. The values here count from the slab as it was prepared, unless they say otherwise.", "definitions": "Energies are electronic ones, in eV, with no zero-point term. A binding energy, a top and a reaction energy count from the surface and the molecule apart, and are negative where they lie lower. A reaction's top is its highest saddle, or what stands in for one, and its products may lie higher still. Its barrier is that top above the whole molecule's bound state, as it's given. No barrier was searched between that state and the gas or a path's start, so the desorption barrier is taken as the binding's size. A reaction's values are those of the site where its path was followed, and its product may lie lower at another. A table of the fastest reaction's rates takes each method's own fastest at each temperature. But on a layer each reaction's way in from the gas was followed too, and gives the top where it's the harder step. A layer's loss counts from the intact layer, with any co-reactant apart. It's that of one of the better-held molecules, so a weaker one may go sooner, and the last ones later. A method that has no value for it is given r²SCAN+rVV10's in the fates. Those and the uptakes are a freshly dosed layer's, before any co-reactant. A star marks what is bound to the surface, and ·H a molecule or ligand that has taken up a hydrogen.", "rates": {"about": "Rates are by transition-state theory, from each named method's energies on r²SCAN+rVV10's structures, with a value for each temperature. The spread is the range of the methods' logarithms. rev-vdW-DF2 and optB88-vdW are close kin, so their agreement shows little. Gases are ideal, with their translation, rigid rotation, symmetry number and spin. Calculated vibrations are r²SCAN+rVV10's harmonic ones, of the whole molecule and of the surface's light atoms that it engages. A small imaginary one counts as real, and any under 50 cm⁻¹ is raised to that. Estimated vibrations come from a rule of ours, which turns a gas's rigid motions into soft vibrations and is fitted to calculated ones, so their prefactors are only typical ones. On 919 calculated states, most of them outside that fit, it misses the free energy's thermal part by 12% on average (about 13-fold in a rate at 280 °C), and by far more with bulky ligands, so it's shifted to match a like calculated state where there is one. For a bulky precursor that is bonded or reacting on an insulator's layer, that shift instead comes from fits of ours to how tightly its structure is held, made on about 4,000 calculated states. With each face left out in turn, they miss those states' thermal part by 5% on average (about threefold in a rate at 250 °C). They're less sure in the most crowded states, and at a top that is no saddle. Every site is taken to cover 0.2 nm², to match the calculated one, to ignore its neighbours and to trap each molecule that strikes it while it's empty. Desorption follows from that by detailed balance. “At once” marks a constant over kT/h, about 10¹³ s⁻¹, where this theory fails and no spread is given. A reaction's rate is how fast an unreacted site is converted for good, if that were its only reaction. A product can fall back until its by-product leaves, or until a further step uses it up, which is assumed to take a second. Only the time that a site spends unreacted is counted, so a rate can exceed that step's. A layer's group that leaves as a molecule counts as lost only once it's in the gas. An H atom that splits off an arriving molecule on a metal is assumed not to return. The rate includes the wait for a molecule, so it can't exceed the collisions, and methods that all reach that limit may still differ on the barrier. Tunnelling, other conformers and a weakly bound molecule's free gliding are left out, so the spread isn't the whole error. These are single steps on an ideal face, and not rates of growth.", "celsius": [150, 250, 350], "pressures_Pa": {"precursor": 10, "inhibitor": 100, "co-reactant": 100}}, "surfaces": {"TiN(100)": {"is": "bare TiN(100)", "work_function_eV": {"r²SCAN+rVV10": 2.79}}, "SiO₂": {"is": "amorphous SiO₂ with 4.1 OH per nm²", "note": "This is one patch of 1.5 nm² of one glass, whose sites differ from each other and from other patches'. It has strained small rings, and hollows about 5 Å deep.", "slab's_band_edges_from_the_vacuum_eV": {"r²SCAN+rVV10": {"highest_filled": -8.15, "lowest_empty": -1.93}, "HSE06-D3(BJ)": {"highest_filled": -9.09, "lowest_empty": -1.75}}}}, "precursor_on_the_clean_surfaces": {"TiN(100)": {"cell": "1.16 nm², 104 atoms before the gas, 3×3 k-points and 510 eV", "doubts": ["Some of these results are doubtful; see the notes after them."], "whole_molecule": {"held_by": "1 bond between its Ni and the face's N and 1 bond between its C and the face's Ti", "shortest_distances_Å": {"its Ni to the face's N": 1.82, "its C to the face's Ti": 2.61}, "its_most_stretched_bond": "Ni–C, by 107%", "bader_charge_of_the_bound_molecule_e": -0.89, "binding_energy_eV": {"r²SCAN+rVV10": -1.81, "rev-vdW-DF2": -1.93, "optB88-vdW": -2.13, "spread": "0.32 eV (18%)"}, "vibrations": "calculated"}, "fastest_reaction_by_r²SCAN+rVV10_at_250_C": {"equation": "NiCp₂ → Ni(C₅H₅)* + C₅H₅*", "doubts": ["Some of these results are doubtful; see the notes after them."], "sort": "scission of its Ni–C₅H₅ bond", "lengths_at_its_top_Å": {"Ni–C, parting": 3.18}, "bader_charge_of_the_gas's_atoms_at_its_end_e": -0.87, "reaction_energy_eV": {"r²SCAN+rVV10": -3.02, "rev-vdW-DF2": -3.05, "optB88-vdW": -3.22, "spread": "0.20 eV (7%)"}, "vibrations": "calculated and estimated", "log10_prefactor_per_second_at_250_C": 13.1, "notes_on_the_results": {"doubts": ["A constrained structure stands in for its transition state, so its rate is rough."]}}, "other_reactions": [{"equation": "NiCp₂ → C₁₀H₉Ni* + H*, by C–H scission, with the H going to the face's N", "doubts": ["Some of these results are doubtful; see the notes after them."], "r²SCAN+rVV10": {"reaction_energy_eV": -1.13}, "notes_on_the_results": {"doubts": ["At 250 °C its product mostly falls back.", "Another proposed path, which might be lower, came to nothing in DFT."]}}], "notes_on_the_results": {"doubts": ["The bound molecule has a bond far longer than in the gas (Ni–C, by 107%), so it's only loosely called whole. Its binding, and the barriers that count from it, are those of a molecule that has already opened or partly come apart."]}}, "SiO₂": {"cell": "1.45 nm², 101 atoms before the gas, 1×1 k-points and 540 eV", "whole_molecule": {"held_by": "no bond or hydrogen bond, going by distances", "shortest_distances_Å": {"its C to the face's H": 2.17}, "bader_charge_of_the_bound_molecule_e": 0.06, "binding_energy_eV": {"r²SCAN+rVV10": -0.85, "rev-vdW-DF2": -0.77, "optB88-vdW": -1.04, "HSE06-D3(BJ)": -0.94, "ωB97M-V": -0.88, "spread": "0.27 eV (32%)"}, "vibrations": "calculated", "desorption": {"log10_prefactor_per_second_at_250_C": 16.3, "log10_rate_constant_per_second": {"r²SCAN+rVV10": [7.5, 9.2, 10.3], "rev-vdW-DF2": [8.5, 10.0, 11.0], "optB88-vdW": [5.3, 7.4, 8.8], "HSE06-D3(BJ)": [6.5, 8.4, 9.7], "ωB97M-V": [7.2, 8.9, 10.1], "spread": [3.2, 2.6, 2.2]}}}, "fastest_reaction_by_r²SCAN+rVV10_at_250_C": {"equation": "O–H* + NiCp₂ → O–Ni(C₅H₅)* + CpH", "sort": "exchange of its C₅H₅ with the face's O–H", "lengths_at_its_top_Å": {"O–H, parting": 1.32, "H–C, forming": 1.31, "Ni–O, forming": 1.97}, "reaction_energy_with_the_by_product_in_the_gas_eV": {"r²SCAN+rVV10": 0.47, "rev-vdW-DF2": 0.4, "optB88-vdW": 0.2, "HSE06-D3(BJ)": 0.28, "spread": "0.27 eV (57%)"}, "the_same_with_the_product_settled_to_a_lower_form_which_the_rates_do_not_use_eV": {"r²SCAN+rVV10": 0.27, "rev-vdW-DF2": 0.2, "optB88-vdW": -0.03, "HSE06-D3(BJ)": 0.05, "spread": "0.30 eV (111%)"}, "desorption_barrier_of_the_by_product_eV": {"r²SCAN+rVV10": 0.8, "rev-vdW-DF2": 0.71, "optB88-vdW": 0.88, "HSE06-D3(BJ)": 0.71, "spread": "0.17 eV (21%)"}, "vibrations": "calculated", "log10_prefactor_per_second_at_250_C": 12.4}}}, "inhibitor_on_the_clean_surfaces": {"TiN(100)": {"cell": "1.16 nm², 104 atoms before the gas, 3×3 k-points and 510 eV", "whole_molecule": {"held_by": "1 bond between its N and the face's Ti", "shortest_distances_Å": {"its N to the face's Ti": 2.53}, "its_most_stretched_bond": "Si–N, by 3%", "bader_charge_of_the_bound_molecule_e": -0.07, "binding_energy_eV": {"r²SCAN+rVV10": -1.21, "rev-vdW-DF2": -0.98, "optB88-vdW": -1.16, "spread": "0.23 eV (19%)"}, "vibrations": "calculated", "desorption": {"log10_prefactor_per_second_at_250_C": 19.3, "log10_rate_constant_per_second": {"r²SCAN+rVV10": [6.1, 8.7, 10.4], "rev-vdW-DF2": [8.9, 10.9, 12.2], "optB88-vdW": [6.8, 9.2, 10.8], "spread": [2.8, 2.2, 1.8]}}}, "fastest_reaction_by_r²SCAN+rVV10_at_250_C": {"equation": "SiMe₃(NMe₂) → C₅H₁₄NSi* + H*, by C–H scission, on the face's metal atoms", "doubts": ["Some of these results are doubtful; see the notes after them."], "sort": "scission of one of its C–H bonds on the face's metal atoms", "lengths_at_its_top_Å": {"C–H, parting": 1.67}, "bader_charge_of_the_gas's_atoms_at_its_end_e": -1.1, "barrier_eV": {"r²SCAN+rVV10": 1.55, "rev-vdW-DF2": 1.55, "optB88-vdW": 1.56, "spread": "0.01 eV (1%)"}, "top_eV": {"r²SCAN+rVV10": 0.33, "rev-vdW-DF2": 0.57, "optB88-vdW": 0.41, "spread": "0.24 eV (73%)"}, "vibrations": "calculated", "log10_prefactor_per_second_at_250_C": 12.3, "notes_on_the_results": {"doubts": ["By r²SCAN+rVV10 at 250 °C its H could return within a second, so its rate holds only if that H is carried off."]}}, "log10_rate_of_the_fastest_reaction_per_site_per_second": {"r²SCAN+rVV10": [-4.5, -4.0], "rev-vdW-DF2": [-7.8, -6.7, -5.9], "optB88-vdW": [-5.9, -4.6]}, "other_reactions": [{"equation": "SiMe₃(NMe₂) → C₅H₁₄NSi* + H*, by C–H scission, with the H going to the face's N", "r²SCAN+rVV10": {"top_eV": -0.11}, "notes_on_the_results": {"doubts": ["At 250 °C its product mostly falls back."]}}, {"equation": "SiMe₃(NMe₂) → SiMe₃* + NMe₂*", "r²SCAN+rVV10": {"top_eV": 0.04}, "notes_on_the_results": {"doubts": ["At 250 °C its product mostly falls back."]}}]}, "SiO₂": {"cell": "1.45 nm², 101 atoms before the gas, 1×1 k-points and 540 eV", "whole_molecule": {"held_by": "1 hydrogen bond between its N and the face's H", "shortest_distances_Å": {"its N to the face's H": 1.61}, "its_most_stretched_bond": "Si–N, by 3%", "bader_charge_of_the_bound_molecule_e": 0.12, "binding_energy_eV": {"r²SCAN+rVV10": -1.08, "rev-vdW-DF2": -1.06, "optB88-vdW": -1.3, "HSE06-D3(BJ)": -1.18, "ωB97M-V": -1.06, "spread": "0.24 eV (22%)"}, "vibrations": "calculated", "desorption": {"log10_prefactor_per_second_at_250_C": 18.4, "log10_rate_constant_per_second": {"r²SCAN+rVV10": [6.5, 8.8, 10.3], "rev-vdW-DF2": [6.8, 9.0, 10.5], "optB88-vdW": [4.0, 6.7, 8.6], "HSE06-D3(BJ)": [5.4, 7.9, 9.6], "ωB97M-V": [6.9, 9.1, 10.6], "spread": [2.9, 2.4, 2.0]}}}, "fastest_reaction_by_r²SCAN+rVV10_at_250_C": {"equation": "O–H* + SiMe₃(NMe₂) → O–SiMe₃* + HNMe₂", "doubts": ["Some of these results are doubtful; see the notes after them."], "sort": "exchange of its NMe₂ with the face's O–H", "lengths_at_its_top_Å": {"O–H, parting": 2.16, "H–N, forming": 1.02, "Si–O, forming": 1.93}, "barrier_eV": {"r²SCAN+rVV10": 0.45, "rev-vdW-DF2": 0.48, "optB88-vdW": 0.43, "HSE06-D3(BJ)": 0.54, "ωB97M-V": 0.38, "spread": "0.16 eV (36%)"}, "top_eV": {"r²SCAN+rVV10": -0.64, "rev-vdW-DF2": -0.59, "optB88-vdW": -0.87, "HSE06-D3(BJ)": -0.64, "ωB97M-V": -0.68, "spread": "0.28 eV (44%)"}, "reaction_energy_with_the_by_product_in_the_gas_eV": {"r²SCAN+rVV10": -0.99, "rev-vdW-DF2": -0.92, "optB88-vdW": -1.02, "HSE06-D3(BJ)": -1.01, "ωB97M-V": -1.0, "spread": "0.10 eV (10%)"}, "desorption_barrier_of_the_by_product_eV": {"r²SCAN+rVV10": 0.51, "rev-vdW-DF2": 0.47, "optB88-vdW": 0.66, "HSE06-D3(BJ)": 0.54, "ωB97M-V": 0.54, "spread": "0.19 eV (37%)"}, "vibrations": "calculated", "log10_prefactor_per_second_at_250_C": 12.1, "notes_on_the_results": {"doubts": ["An approximate top stands in for its transition state, so its rate is rough.", "Its top is a saddle that a separate search of ours found, and wasn't converged again here."]}}, "log10_rate_of_the_fastest_reaction_per_site_per_second": {"r²SCAN+rVV10": [4.4, 3.3, 2.6], "rev-vdW-DF2": [3.8, 2.8, 2.2], "optB88-vdW": [5.2, 5.1, 4.4], "HSE06-D3(BJ)": [4.1, 3.3, 2.6], "ωB97M-V": [4.8, 3.7, 2.9], "spread": [1.4, 2.3, 2.2]}}}, "inhibitor_layers": {"TiN(100)": {"form": "a layer of SiC₅H₁₄N from SiMe₃(NMe₂), held by C–Ti and N–Ti bonds (SiMe₃(NMe₂) → SiC₅H₁₄N* + ½ H₂)", "doubts": ["Some of these results are doubtful; see the notes after them."], "molecules_in_the_cell": 4, "molecules_per_nm2": 2.2, "height_Å": 5.5, "bonds_to_the_face": {"C–Ti": {"for_each_molecule": 1.0, "mean_Å": 2.22}, "N–Ti": {"for_each_molecule": 1.0, "mean_Å": 2.41}}, "share_of_the_face_hidden_from_above": 0.92, "widest_opening_from_above_Å": 1.5, "widest_opening_with_one_missing_Å": 5.3, "energy_of_adding_the_first_eV": {"r²SCAN+rVV10": -0.99, "rev-vdW-DF2": -0.67, "optB88-vdW": -0.88, "spread": "0.32 eV (32%)"}, "notes_on_the_results": {"doubts": ["By r²SCAN+rVV10 this form wouldn't be taken up in 100 s at 100 Pa and then stay for a second, between 100 and 300 °C, so the layer may not form.", "The program warned of the cell with 1 molecule (density in vacuum).", "The program warned of the cell with 2 molecules (density in vacuum).", "The program warned of the cell with 3 molecules (density in vacuum).", "The program warned of the cell with 4 molecules (density in vacuum).", "The program warned of the cell with 5 molecules (density in vacuum).", "The program warned of the layer with a hole (density in vacuum)."]}}, "SiO₂": {"form": "a layer of SiC₃H₉ from SiMe₃(NMe₂), held by Si–O bonds, in place of some of the face's H (SiMe₃(NMe₂) + H* → SiC₃H₉* + C₂H₇N)", "molecules_in_the_cell": 4, "molecules_per_nm2": 2.8, "height_Å": 3.1, "bonds_to_the_face": {"Si–O": {"for_each_molecule": 1.0, "mean_Å": 1.67}}, "share_of_the_face_hidden_from_above": 0.79, "widest_opening_from_above_Å": 3.2, "widest_opening_with_one_missing_Å": 5.1, "face's_protons_left_in_the_cell": {"O–H": 2}, "energy_of_adding_the_first_eV": {"r²SCAN+rVV10": -1.06, "rev-vdW-DF2": -0.97, "optB88-vdW": -1.11, "HSE06-D3(BJ)": -1.12, "ωB97M-V": -1.06, "spread": "0.15 eV (14%)"}, "loss_by_heat": {"equation": "C₃H₉OSi* + H* → C₃H₁₀OSi", "doubts": ["Some of these results are doubtful; see the notes after them."], "top_eV": {"r²SCAN+rVV10": 1.49, "rev-vdW-DF2": 1.39, "optB88-vdW": 1.46, "HSE06-D3(BJ)": 1.59, "ωB97M-V": 1.52, "spread": "0.20 eV (13%)"}, "reaction_energy_with_the_by_product_in_the_gas_eV": {"r²SCAN+rVV10": 2.16, "rev-vdW-DF2": 1.95, "optB88-vdW": 2.21, "HSE06-D3(BJ)": 2.31, "ωB97M-V": 2.17, "spread": "0.36 eV (17%)"}, "vibrations": "calculated and estimated", "log10_rate_per_molecule_per_second": {"r²SCAN+rVV10": [-5.6, -1.4, 1.1], "rev-vdW-DF2": [-3.7, -0.4, 1.9], "optB88-vdW": [-6.0, -1.5, 1.2], "HSE06-D3(BJ)": [-7.2, -2.5, 0.2], "ωB97M-V": [-5.7, -1.7, 0.8], "spread": [3.5, 2.1, 1.7]}, "notes_on_the_results": {"doubts": ["Its top has no imaginary vibration among the atoms that were moved, so it's very flat, or needs more of the face to move.", "A path with a saddle 0.28 eV lower was passed over, for its poorer product or its other stages.", "The step C₃H₉OSi* + H* → C₃H₁₀OSi uses up a cell's 2 remaining acidic H, so by itself it can take at most 2 of its 4 molecules, and only thins the layer.", "The layer is crowded, in that its weakest molecule gains 0.4 eV less than a lone one in r²SCAN+rVV10. Any one molecule's loss can relieve that, so a fast loss may only thin the layer."]}}, "loss_by_H₂": {"equation": "C₃H₉Si* + H₂ → C₃H₁₀Si + H*", "doubts": ["Some of these results are doubtful; see the notes after them."], "top_eV": {"r²SCAN+rVV10": 2.46, "rev-vdW-DF2": 2.38, "optB88-vdW": 2.44, "HSE06-D3(BJ)": 2.45, "ωB97M-V": 2.59, "spread": "0.21 eV (9%)"}, "reaction_energy_with_the_by_product_in_the_gas_eV": {"rev-vdW-DF2": 1.13, "optB88-vdW": 1.4, "HSE06-D3(BJ)": 1.21, "ωB97M-V": 1.29}, "vibrations": "calculated", "log10_rate_per_molecule_per_second": {"rev-vdW-DF2": [-24.9, -19.4, -15.7], "optB88-vdW": [-25.6, -20.0, -16.1], "HSE06-D3(BJ)": [-25.7, -16.2], "ωB97M-V": [-27.4, -21.4, -17.4]}, "notes_on_the_results": {"doubts": ["The layer is crowded, in that its weakest molecule gains 0.4 eV less than a lone one in r²SCAN+rVV10. Any one molecule's loss can relieve that, so a fast loss may only thin the layer."]}}}}, "precursor_on_a_full_layer": {"TiN(100)": "It wasn't calculated, since this layer isn't shown to stay at any of these temperatures, by any of the methods.", "SiO₂": {"note": "These take the layer as given, though r²SCAN+rVV10 doesn't show it to stay at 350 °C.", "cell": "1.45 nm², with 149 atoms in the slab and its layer, 1×1 k-points and a cutoff of 540 eV", "whole_molecule": {"held_by": "no bond or hydrogen bond, going by distances", "shortest_distances_Å": {"its H to the face's O": 2.51}, "height_of_its_Ni_above_the_undisturbed_layer's_highest_heavy_atom_Å": 1.6, "bader_charge_of_the_bound_molecule_e": 0.01, "binding_energy_eV": {"r²SCAN+rVV10": -0.55, "rev-vdW-DF2": -0.48, "optB88-vdW": -0.75, "HSE06-D3(BJ)": -0.58, "spread": "0.27 eV (49%)"}, "vibrations": "estimated", "desorption": {"log10_prefactor_per_second_at_250_C": 16.2, "log10_rate_constant_per_second": {"r²SCAN+rVV10": [11.0, 12.0, 12.7], "rev-vdW-DF2": [11.8, 12.7, "at once"], "optB88-vdW": [8.6, 10.1, 11.1], "HSE06-D3(BJ)": [10.6, 11.7, 12.4], "spread": [3.2, 2.6, null]}}}, "fastest_reaction_by_r²SCAN+rVV10_at_250_C": {"equation": "O–H* + NiCp₂ → O–Ni(C₅H₅)* + CpH", "sort": "exchange of its C₅H₅ with the face's O–H", "lengths_at_its_top_Å": {"O–H, parting": 1.25, "H–C, forming": 1.39, "Ni–O, forming": 2.09}, "barrier_eV": {"r²SCAN+rVV10": 2.77, "rev-vdW-DF2": 2.94, "optB88-vdW": 2.76, "HSE06-D3(BJ)": 2.86, "spread": "0.18 eV (6%)"}, "top_eV": {"r²SCAN+rVV10": 2.22, "rev-vdW-DF2": 2.46, "optB88-vdW": 2.02, "HSE06-D3(BJ)": 2.27, "spread": "0.44 eV (20%)"}, "reaction_energy_with_the_by_product_in_the_gas_eV": {"r²SCAN+rVV10": 1.16, "rev-vdW-DF2": 1.26, "optB88-vdW": 0.97, "HSE06-D3(BJ)": 1.09, "spread": "0.29 eV (25%)"}, "desorption_barrier_of_the_by_product_eV": "The products lie under 0.1 eV higher apart than where the path ended, which may be a strained state.", "vibrations": "estimated", "log10_prefactor_per_second_at_250_C": 10.3}, "log10_rate_of_the_fastest_reaction_per_site_per_second": {"r²SCAN+rVV10": [-27.9, -23.0, -19.5], "rev-vdW-DF2": [-30.8, -25.3, -21.5], "optB88-vdW": [-25.5, -21.0, -17.9], "HSE06-D3(BJ)": [-28.6, -23.5, -20.0], "spread": [5.3, 4.3, 3.6]}, "other_reactions": [{"equation": "O–[C₃H₉Si]* + NiCp₂ → O–Ni(C₅H₅)* + [C₃H₉Si]C₅H₅, where the inhibitor's group is in square brackets", "r²SCAN+rVV10": {"top_eV": 2.73, "reaction_energy_with_the_by_product_in_the_gas_eV": 1.83}}]}}, "precursor_on_a_layer_with_one_molecule_missing": {"TiN(100)": "It wasn't calculated, since this layer isn't shown to stay at any of these temperatures, by any of the methods.", "SiO₂": {"note": "These take the layer as given, though r²SCAN+rVV10 doesn't show it to stay at 350 °C.", "cell": "1.45 nm², with 137 atoms in the slab and its layer, 1×1 k-points and a cutoff of 540 eV", "whole_molecule": {"held_by": "no bond or hydrogen bond, going by distances", "shortest_distances_Å": {"its C to an inhibitor's H": 2.62}, "height_of_its_Ni_above_the_undisturbed_layer's_highest_heavy_atom_Å": 1.0, "bader_charge_of_the_bound_molecule_e": 0.02, "binding_energy_eV": {"r²SCAN+rVV10": -0.69, "rev-vdW-DF2": -0.63, "optB88-vdW": -0.9, "HSE06-D3(BJ)": -0.76, "ωB97M-V": -0.77, "spread": "0.27 eV (39%)"}, "vibrations": "estimated", "desorption": {"log10_prefactor_per_second_at_250_C": 16.2, "log10_rate_constant_per_second": {"r²SCAN+rVV10": [9.4, 10.7, 11.6], "rev-vdW-DF2": [10.0, 11.2, 12.0], "optB88-vdW": [6.8, 8.6, 9.8], "HSE06-D3(BJ)": [8.5, 10.0, 11.0], "ωB97M-V": [8.4, 9.9, 10.9], "spread": [3.2, 2.6, 2.2]}}}, "fastest_reaction_by_r²SCAN+rVV10_at_250_C": {"equation": "O–H* + NiCp₂ → O–Ni(C₅H₅)* + CpH", "sort": "exchange of its C₅H₅ with the face's O–H", "lengths_at_its_top_Å": {"O–H, parting": 1.35, "H–C, forming": 1.31, "Ni–O, forming": 2.03}, "barrier_eV": {"r²SCAN+rVV10": 1.25, "rev-vdW-DF2": 1.4, "optB88-vdW": 1.29, "HSE06-D3(BJ)": 1.44, "ωB97M-V": 1.35, "spread": "0.19 eV (15%)"}, "top_eV": {"r²SCAN+rVV10": 0.57, "rev-vdW-DF2": 0.77, "optB88-vdW": 0.38, "HSE06-D3(BJ)": 0.68, "ωB97M-V": 0.58, "spread": "0.39 eV (68%)"}, "reaction_energy_with_the_by_product_in_the_gas_eV": {"r²SCAN+rVV10": 0.69, "rev-vdW-DF2": 0.74, "optB88-vdW": 0.48, "HSE06-D3(BJ)": 0.63, "ωB97M-V": 0.5, "spread": "0.26 eV (38%)"}, "desorption_barrier_of_the_by_product_eV": {"r²SCAN+rVV10": 0.94, "rev-vdW-DF2": 1.05, "optB88-vdW": 1.2, "HSE06-D3(BJ)": 0.4, "ωB97M-V": 0.53, "spread": "0.80 eV (85%)"}, "vibrations": "calculated and estimated", "log10_prefactor_per_second_at_250_C": 11.7}, "log10_rate_of_the_fastest_reaction_per_site_per_second": {"r²SCAN+rVV10": [-6.9, -5.7, -4.8], "rev-vdW-DF2": [-9.3, -7.6, -6.4], "optB88-vdW": [-4.7, -3.9, -3.3], "HSE06-D3(BJ)": [-8.3, -6.8, -5.8], "ωB97M-V": [-7.0, -5.8, -4.9], "spread": [4.6, 3.7, 3.1]}, "other_reactions": [{"equation": "O–[C₃H₉Si]* + NiCp₂ → O–Ni(C₅H₅)* + [C₃H₉Si]C₅H₅, where the inhibitor's group is in square brackets", "doubts": ["Its way in between the inhibitors wasn't followed all the way from the gas, and may have a higher point.", "Some of these results are doubtful; see the notes after them."], "r²SCAN+rVV10": {"top_eV": 2.71, "reaction_energy_with_the_by_product_in_the_gas_eV": 1.85}, "notes_on_the_results": {"doubts": ["Its saddle wasn't followed down to the reactants and the products.", "Other bonds changed too, or an inhibitor was pushed up, and the energies include that."]}}]}}, "comparison": {"about": "These are calculated steps on ideal slabs, and no forecast of whether or where a film grows, even where the methods agree. A rule that we built on such steps called 22 of 50 published cases of selective deposition rightly (44%), where always saying “no selectivity” gets 25. What follows comes from the same states as the rates above. The precursor's uptake is how often an empty site gains it for at least a second. Where the bound molecule stays that long, every collision is assumed to count, less any that a calculated saddle before that state turns back. Otherwise it's the collisions times the chance of its likeliest reaction that leaves its central atom there. It has a range where a product can fall back or carry that atom off, or where the whole molecule, if it ignored its neighbours, would fill most sites but leaves within a second, as the further step that uses that state up takes a second or no time. Where r²SCAN+rVV10 has a by-product leave within that second, its calculated exit is the further step, and gives no range. By our own criterion the inhibitor stays where a lone molecule takes the layer's form within 100 s at 100 Pa, and then can't return to the gas within a second. A form that loses an H to a metal, or an acidic one to a bare metallic nitride's N or a metal's adsorbed O (whose hop to the metal is assumed), stays instead unless it's over 0.2 eV uphill in free energy, with that H adsorbed or gone as H₂ at 0.1 Pa, and always where we lack the H's energy. The layer is then taken to be complete, unless heat removes one of its molecules, or takes one over the top of a scission on a metal (other than a β hydrogen's), within a second, which may only thin it, and the precursor then has no rate. Nor has it where a form that wouldn't last crosses such a top, or loses one of two fragments other than H, sooner than it returns to the gas. Otherwise, where no form stays the surface is taken to be clean, though a few molecules may still break there, and where only another form does, whose layer wasn't calculated, the precursor has no rate. A layer is full by our own cut-off on what a further molecule gains, and a missing molecule's site is as it was before the inhibitor came. Further bonds, cross-links and reactions of a molecule's leftover ligands are left out, and only a few sorts of loss were searched. A form that has given off a by-product is assumed not to return, though on a hydroxylated oxide it might, by taking a neighbouring OH's proton.", "the_inhibitor's_fate": {"TiN(100)": {"r²SCAN+rVV10": ["reacts too slowly to stay", "reacts too slowly to stay", "reacts too slowly to stay"], "rev-vdW-DF2": ["reacts too slowly to stay", "reacts too slowly to stay", "reacts too slowly to stay"], "optB88-vdW": ["reacts too slowly to stay", "reacts too slowly to stay", "reacts too slowly to stay"]}, "SiO₂": {"r²SCAN+rVV10": ["stays", "stays", "is thinned by heat"], "rev-vdW-DF2": ["stays", "stays", "is thinned by heat"], "optB88-vdW": ["stays", "stays", "is thinned by heat"], "HSE06-D3(BJ)": ["stays", "stays", "is thinned by heat"], "ωB97M-V": ["stays", "stays", "is thinned by heat"]}}, "log10_of_the_precursor's_uptake_on_TiN(100)_over_that_on_SiO₂": {"without the inhibitor": {"r²SCAN+rVV10": [6.2, 5.8, 5.4], "rev-vdW-DF2": [7.0, 6.4, 6.0], "optB88-vdW": [3.7, 3.7, 3.7], "spread": [3.3, 2.7, 2.3]}}, "at_250_C": {"the inhibitor": "By r²SCAN+rVV10, on TiN(100) the inhibitor reacts too slowly to stay, and on SiO₂ it stays. On TiN(100) the inhibitor would react in about 10^4.5 s, so a longer dose or a slightly lower barrier would leave some of it. On SiO₂ the inhibitor's own barrier is rough, as its top is no saddle. On SiO₂ heat removes a better-held molecule of the layer in very roughly 10^1 s (C₃H₉OSi* + H* → C₃H₁₀OSi, +2.2 eV), but that uses up the acidic H, and so only thins it. What that leaves can differ from the calculated gap. On SiO₂ one more molecule would still lower the free energy, by about 0.5 eV. On SiO₂ our full layer is denser than most measured trimethylsilyl layers on silica, so a real one may block far less.", "without the inhibitor": "By r²SCAN+rVV10, on TiN(100) the precursor binds by 1.8 eV and stays, and is assumed to be taken up at every collision, which is an upper limit, as any barrier on its way in is left out. On TiN(100) its bound state already has a bond far longer than in the gas, and so is partly reacted. On SiO₂ the precursor is taken up by reacting (O–H* + NiCp₂ → O–Ni(C₅H₅)* + CpH), at about 10^-2 s⁻¹. Its calculated uptake is at least tenfold faster on TiN(100) by all 3 methods. It's over 1 s⁻¹ on both by optB88-vdW."}}}